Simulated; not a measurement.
{"formula": "K2Mg(CO3)2", "space_group": "R-3m", "property": "relaxed structure and formation energy", "method": {"name": "r²SCAN", "program": "dft", "known_error": "On oxides and halides in our tests, it missed measured formation enthalpies by 0.07 eV per atom and volumes by 1% on average. Its competing phases and elements may have used any of our builds. Put on one zero, their energies agreed within 0.13 meV per atom in nine of ten, but about one magnetic run in fifty ended in another state."}, "notes": ["The hull is built from a list of measured and predicted phases of these elements, in the same method. Most of those were relaxed by a learned potential and then loosely by DFT, which in a few left the potential's cell as it was.", "The formation energy is relative to bcc K, hcp Mg, graphite and O₂ molecules.", "The gap in r²SCAN is typically 20 to 30% too narrow, by our tests."], "values": {"formation_energy_eV_per_atom": -2.061, "energy_above_hull_meV_per_atom": 0, "cohesive_energy_eV_per_atom": 5.3, "band_gap_eV": 4.9, "gap_is_direct": true, "least_direct_gap_eV": 4.9, "density_g_per_cm3": 2.8, "volume_Å3_per_atom": 11.98, "magnetic_order": "none", "dimensions_of_bonding": 3, "is_polar": false, "nearest_neighbours_Å": {"C–O": 1.29, "Mg–O": 2.09, "K–O": 2.73}, "neighbours": {"K": "9 O (6 at 2.73 and 3 at 2.91 Å), 4 C (3 at 3.11 and 1 at 3.33 Å) and 3 K at 3.33 Å [3 more O at 3.59 Å]", "Mg": "6 O at 2.09 Å [MgO₆ octahedron]", "C": "3 O at 1.29 Å and 4 K (3 at 3.11 and 1 at 3.33 Å)", "O": "1 C at 1.29 Å, 1 Mg at 2.09 Å and 3 K (2 at 2.73 and 1 at 2.91 Å)"}, "shortest_distances_of_other_pairs_Å": {"K–Mg": 3.61}, "lowest_mixture_of_other_formulas": [{"formula": "K2CO3", "space_group": "P2_1/c", "share_of_atoms": 0.545, "formation_energy_eV_per_atom": -1.914, "structure_is_from": "the Materials Project"}, {"formula": "MgCO3", "space_group": "R-3c", "share_of_atoms": 0.455, "formation_energy_eV_per_atom": -2.211, "structure_is_from": "the Materials Project"}], "energy_above_that_mixture_meV_per_atom": -12}, "measured": ["The measured bulk modulus is 57 GPa, at room temperature, by x-ray diffraction under pressure, on a single crystal (Golubkova et al., 2015).", "Measured: density 2.671 g/cm³ (single crystal)."], "structure": {"cell": {"a": 5.154, "c": 17.183}, "sites": [["K", "6c", 0, 0, 0.2103], ["Mg", "3a", 0, 0, 0], ["C", "6c", 0, 0, 0.404], ["O", "18h", 0.1443, 0.8557, 0.5947]], "relaxed_in": "r²SCAN", "before_relaxation": {"source": "a calculated one from the Materials Project", "space_group": "C2/m", "cell": {"a": 9.003, "b": 5.227, "c": 6.73, "beta": 118.61}, "sites": [["K", "4i", 0.2157, 0, 0.638], ["Mg", "2a", 0, 0, 0], ["C", "4i", 0.3963, 0, 0.208], ["O", "4i", 0.2618, 0, 0.2345], ["O", "8j", 0.0353, 0.2837, 0.7996]]}}, "notes_on_the_results": {"notes": ["DFT reaches this structure both by itself and after a learned potential has taken the relaxation's first steps. No distortion of lower symmetry was looked for, except any that an order of spins or orbitals brings, so the crystal may be unstable against one.", "The crystal's relaxation began in space group C2/m with 11 atoms in the primitive cell, and ended within 0.03 Å of the higher symmetry of space group R-3m.", "Through its 6 O, Mg shares corners with 6 C. Through its 3 O, C shares corners with 3 Mg. That count leaves out K.", "Another structure of this formula, one from the Materials Project in space group C2/m, is level with the crystal, and has nearly the same volume.", "The relaxed crystal is itself among the listed phases, one from the Materials Project, and the Materials Project or the COD lists a sample in that entry's space group, which needn't be the relaxed crystal's.", "No moments survive from a start with parallel spins.", "The band gap is direct, at Γ."]}, "run_times": {"relaxation_and_ground_state": ["The learned potential PET-MAD, first guess at the structure, which DFT may not use (11 atoms): 18 s on 4 vCPUs (AMD EPYC).", "r²SCAN single point, 2 runs (11 atoms, spin-polarised): 10 s (60 k-points) and 11 s (75 k-points) on 4 vCPUs (AMD EPYC).", "r²SCAN relaxation, 3 runs (11 atoms): from 12 s (72 k-points, 6 steps) to 16 s (75 k-points, 7 steps) on 4 vCPUs (AMD EPYC), summing to 41 s.", "r²SCAN relaxation (11 atoms, 294 k-points, 2 steps): 7 s on 16 vCPUs (AMD EPYC).", "r²SCAN single point with band energies, 2 runs (11 atoms, 72 k-points): 8 s (bands at 6 k-points) and 16 s (bands at 114 k-points) on 4 vCPUs (AMD EPYC).", "Together these used 8.8 vCPU-minutes."]}}